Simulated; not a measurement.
{"formula": "Sr3O(CO4)", "space_group": "I4/mcm", "property": "point defect", "of": {"defect": "Li on Sr's site", "site": ["Sr", "8h", 0.1814, 0.6814, 0]}, "method": {"name": "r²SCAN supercell at one k-point, searched from several starting structures in PBEsol, corrected for its size, and set against HSE06's band edges", "program": "VASP 6.6.1, with our DFT code for the band edges and the permittivity, and pydefect 0.10.1 for the correction", "known_error": "Twenty-four acceptors' levels were 0.26 eV from measured ones on average, and mostly too deep; formation energies were 0.5 eV off for Schottky and Frenkel pairs, nearly all in halides, and a like calculation of neutral oxygen vacancies was 0.8 eV off."}, "notes": ["This Li has no valence electron left to give once the defect's charge is −1, so at +1 the further holes are on the host's atoms. Only the nearest neighbours are listed, so longer bonds may be left out. HSE06 often makes so wide a gap too narrow, by a few tenths of an eV or, in the widest, by over 2 eV, so levels may lie further from one edge or both than is given, and one just inside the true gap may be missed. The edges' error also passes into the formation energies of charged states, and of those with a shallow or localised carrier.", "The remaining notes are on the crystal's structure and ground state.", "The gap in r²SCAN is typically 20 to 30% too narrow, by our tests."], "caution": "Some of these results are doubtful; see the notes after them.", "structure": {"cell": {"a": 6.816, "c": 10.023}, "sites": [["Sr", "4a", 0, 0, 0.25], ["Sr", "8h", 0.1814, 0.6814, 0], ["C", "4b", 0, 0.5, 0.25], ["O", "4c", 0, 0, 0], ["O", "16l", 0.1182, 0.6182, 0.3328]], "relaxed_in": "r²SCAN", "starting_structure": "a guess, made by putting other elements into a known structure and scaling its cell"}, "values": {"host_band_gap_eV": 6.58, "stable_charges": [1, -1], "transition_levels": [{"charges": "+1/-1", "above_valence_band_eV": 1.13, "below_conduction_band_eV": 5.45}], "formation_energy_with_fermi_level_at_valence_band_top_eV": {"+1": 0.33, "-1": 2.58}, "formation_energy_with_fermi_level_in_mid_gap_eV": -0.71, "growth_for_these_energies": {"favours_the_defect": "most", "chemical_potentials_from_elements_at_0_K_eV": {"Li": -2.42, "Sr": -4.85}, "in_equilibrium_with": ["the phases into which the crystal would decompose, in its place", "O₂ gas at 1000 K and 1 bar", "solid SrO from the Materials Project", "solid Li₂O from the Materials Project"]}}, "ground_state": {"method": "r²SCAN", "program": "our DFT code", "energy_above_hull_meV_per_atom": 71, "magnetic_order": "none"}, "notes_on_the_results": {"notes": ["Charges from +3 to −1 were calculated, in a supercell of 72 atoms whose images lie 9.6 Å apart. There, at one mean-value k-point, away from Γ, VASP relaxed 17 defect structures with PBEsol, and then, with r²SCAN, the best at each charge that the defect held. A relaxation stops, often at its first step in the second functional, once it is predicted to gain under 4 meV more in the first or 8 meV in the second, and that gain is counted. One that runs out of steps may have up to 50 meV left. The size correction (after Kumagai and Oba) uses a static permittivity of 13.6 to 17.1 by axis. Of two sites it is on the one that is lowest at a charge of −1, by 0.16 eV in PBEsol. Its other charges were started only there, and on another site its levels may differ.", "Aligned by the mean electrostatic potential, HSE06's valence-band top lies 0.80 eV below r²SCAN's, and its conduction-band bottom 0.37 eV above r²SCAN's, whose gap is 5.41 eV with the supercell's settings. Unless it is said below, a deep level stays put while those edges move, so its depth changes by that edge's shift.", "The level (+1/−1) takes more than one electron at once (negative U), and there the charge 0 lies 0.15 eV higher with its hole self-trapped (and its self-interaction taken out).", "At a charge of −1, it has 3 O at 2.00 Å, where Sr had 8 O at 2.50 to 2.68 Å (of which 5 O are now 2.91 to 3.60 Å away), and lies 0.8 Å off the site. At a charge of +1, it has 4 O at 1.96 to 2.62 Å, where Sr had 8 O at 2.50 to 2.68 Å (of which 4 O are now 2.89 to 3.00 Å away), and lies 0.5 Å off the site, and one O atom has moved 1.7 Å off its site, and two O have formed a bond of 1.51 Å.", "These energies put the crystal 71 meV per atom above its competing phases of other formulas, so it is taken as level with them, which narrows the chemical potentials' range or fixes them.", "The following capture's numbers are only for information, and aren't settled, since one of its two states is never stable. At a charge of 0 the defect can capture an electron from the conduction-band bottom, which frees 5.60 eV. The atoms then move, by 3.0 amu^½ Å in mass-weighted distance, and give 1.37 eV to phonons, so the emission peaks at 4.23 eV. Of that relaxation, 0.43 eV is the correction for the cell's size, mostly for the ions' polarisation beyond it. The motion and its forces are only those within the cell. By the forces that set off that motion, the phonons' mean energy is 84 meV, and so the Huang–Rhys factor is 16. That makes the band 0.80 eV wide at half its height in the cold, and 0.83 eV at 300 K. The two states' parabolas cross 3.3 eV up, which is the classical barrier to capture without light. Any error in HSE06's gap passes into these energies. This capture is at the level (0/−1), 0.98 eV above the valence-band top and 5.60 eV below the conduction-band bottom. That isn't among the levels above, since the state at a charge of 0 misses being stable by 0.15 eV where it comes nearest. In that state the hole traps itself. It is shared by two O, which close from 2.29 to 2.09 Å and hold 47% and 41% of its orbital.", "With the Fermi level at the valence-band top, the formation energy is 1.60 eV at a charge of 0. By these runs that charge is never stable.", "O₂ is taken as no richer than at 1000 K and 1 bar, and all else is at 0 K. With the Fermi level less than 4.00 eV below the conduction-band bottom its energy is below zero, so it would form until it had pushed the Fermi level back. No growth is in equilibrium with so unstable a crystal. Its own atoms' chemical potentials are on average 0.07 eV higher than those that are used, and one element's may be many times that, which would shift the formation energies, but not the levels."]}, "run_times": {"this_property": ["Our DFT code, r²SCAN single point (18 atoms, 75 k-points): 6 s on 4 vCPUs (Intel Xeon).", "Our DFT code, HSE06 single point with band energies (18 atoms, 3×3×3 k-mesh, bands at 2 k-points): 27 s on 16 vCPUs (AMD EPYC).", "Our DFT code, r²SCAN single point with band energies (18 atoms, 75 k-points, bands at 4 k-points): 13 s on 4 vCPUs (Intel Xeon).", "Our DFT code, r²SCAN DFPT Γ-point phonons, permittivity and Born charges with their ground state (18 atoms, 75 k-points, further k-points of its own for the field's response): 41 s on 16 vCPUs (Intel Xeon).", "pydefect, finite-size charge corrections, 32 runs: 2 to 6 s each on 4 vCPUs, summing to 94 s.", "Its runs, timed or not, include those on the perfect crystal, and any on an element, but not those behind its hull of competing phases."]}}